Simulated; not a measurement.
{"formula": "Ce3Al", "space_group": "P6_3/mmc", "property": "relaxed structure and ground state", "method": {"name": "B3LYP", "program": "dft", "in_general": "The crystal is relaxed with density functional theory in a plane-wave PAW code, using B3LYP, a hybrid functional that was fitted to molecules, with a fifth of exact exchange, with spin. DFT starts from a learned potential's guess (PET-MAD or PET-OMat) where that lies near the starting structure, and from the starting structure too where the guess goes far. A few collinear magnetic orders are tried wherever a moment survives, and the relaxation keeps the starting symmetry unless such an order lowers it. All this is at 0 K, for perfectly ordered crystals, without zero-point energy, spin–orbit coupling, a Hubbard U or long-range dispersion forces. Here r²SCAN relaxes each crystal first and searches its magnetic orders. B3LYP then relaxes it again on a coarser k-mesh, and its energy is corrected to the usual mesh by the change that r²SCAN shows between the two. In HSE06, where we tested it, that leaves an error of about 2 meV per atom in an insulator, and up to 20 in a metal. Where both functionals give a crystal no moments and a gap of over 0.15 eV, and r²SCAN shows that the coarser mesh displaces its structure, that is corrected in the same way.", "caveats": ["Elemental Ce has several states of the f electrons in B3LYP, and we haven't checked that the lowest is found. So a formation energy is less sure than usual."]}, "notes": ["Ce's 4f electrons are in the valence. Functionals often place such levels poorly, and we haven't tested B3LYP on them.", "B3LYP began from r²SCAN's result, and ran on a coarser k-mesh. Its energy is corrected to the usual mesh by the change that r²SCAN shows between the two, which in a metal leaves it uncertain by 5 to 20 meV per atom.", "Elemental Ce has several states of the f electrons in B3LYP, and we haven't checked that the lowest is found. So a formation energy is less sure than usual."], "values": {"volume_Å3_per_atom": 31.59, "density_g_per_cm3": 5.88, "formation_energy_eV_per_atom": -0.291, "band_gap_eV": 0.0, "magnetic_order": "ferromagnetic", "net_spin_moment_μB_per_formula_unit": 3.92, "largest_atomic_spin_moment_μB": 1.16}, "structure": {"cell": {"a": 7.289, "c": 5.492}, "sites": [["Ce", "6h", 0.8192, 0.6384, 0.25], ["Al", "2c", "1/3", "2/3", 0.25]], "relaxed_in": "B3LYP", "starting_structure": "a measured one from the Crystallography Open Database", "before_relaxation": {"space_group": "P6_3/mmc", "cell": {"a": 7.043, "c": 5.451}, "sites": [["Ce", "6h", 0.8238, 0.6476, 0.25], ["Al", "2c", "1/3", "2/3", 0.25]]}}, "measured": ["Measured at an unlisted temperature: a = 7.043 Å and c = 5.451 Å (Havinga, Journal of the Less-Common Metals 41, 241, 1975; COD 1540060). The relaxed volume is 7.9% larger. In the measured cell, the relaxed fractional coordinates put every atom within 0.06 Å of its measured place."], "notes_on_the_results": {"notes": ["Relaxed Ce₃Al: space group P6_3/mmc, 8 atoms in the primitive cell, 31.59 Å³ per atom, 5.88 g/cm³", "Neighbours: Ce has 8 Ce (2 at 3.34, 4 at 3.57 and 2 at 3.95 Å) and 4 Al (2 at 3.35 and 2 at 3.65 Å) [anticuboctahedron]. Al has 12 Ce (6 at 3.35 and 6 at 3.65 Å) [anticuboctahedron].", "DFT ends in this structure both from the starting structure and from a learned potential's guess. Those two relaxations were in r²SCAN, from whose result B3LYP went on.", "Formation energy: −0.291 eV per atom, from double hcp Ce (space group P6_3/mmc, ferromagnetic in the lowest state that our search found in B3LYP; B3LYP puts this form 18 meV per atom lower than fcc Ce) and fcc Al (space group Fm-3m).", "Magnetism: undecided, since B3LYP can't rank its best parallel and opposed orders. The results here are for the one that is ferromagnetic, with a net moment of 3.92 μB per formula unit (μ₀M = 0.362 T). The moments within atomic spheres, whose radii are about 0.4 of each atom's shortest bond and so grow with it, are Ce 1.16, Al −0.03 μB. r²SCAN searched the magnetic orders from 15 collinear starts, and its best with opposed spins was then relaxed in B3LYP too. In B3LYP that lies 27 meV per Ce above parallel spins, give or take 27 on these k-meshes, which is too little to rank them. In r²SCAN itself, the best order with opposed spins lies 1.1 meV per Ce below parallel spins.", "The d or f electrons can settle in several states. Started with a U on them, they end 89 meV per atom lower than from the usual start, before B3LYP moves any atom, and that state is given. The U itself isn't in the result.", "r²SCAN had relaxed the crystal to 26.43 Å³ per atom.", "Band gap (B3LYP): none, so it is a metal."]}, "run_times": {"this_calculation": ["r²SCAN single point, 26 runs: from 10 s (8 atoms, 189 k-points, light settings) to 7.0 min (16 atoms, 126 k-points, spin-polarised, light settings) on 4 vCPUs, summing to 59 min.", "r²SCAN single point, 2 runs (16 atoms, spin-polarised): 52 s (144 k-points, light settings) and 1.8 min (240 k-points) on 16 vCPUs (AMD EPYC).", "r²SCAN relaxation (8 atoms, 252 k-points, spin-polarised, 7 steps): 2.9 min on 16 vCPUs (Intel Xeon).", "r²SCAN relaxation, 3 runs (spin-polarised): from 61 s (8 atoms, 80 k-points, 5 steps) to 6.3 min (16 atoms, 144 k-points, 6 steps) on 4 vCPUs, summing to 9.1 min.", "B3LYP single point, 4 runs (spin-polarised): from 2.9 min (8 atoms, 96 k-points) to 33 min (16 atoms, 48 k-points) on 16 vCPUs (AMD EPYC), summing to 67 min.", "PBEsol+U single point, with its SCF unconverged, 2 runs (16 atoms, 9 k-points, spin-polarised): 63 to 80 s each on 4 vCPUs (AMD EPYC).", "PBEsol+U single point, 4 runs (spin-polarised): from 6 s (8 atoms, 3×3×3 k-mesh) to 3.8 min (16 atoms, 9 k-points) on 4 vCPUs (AMD EPYC), summing to 4.2 min.", "PBEsol+U search for the lowest filling of the orbitals, 2 runs (spin-polarised, light settings): 20 s (8 atoms, 3×3×3 k-mesh) and 1.8 min (16 atoms, 9 k-points) on 4 vCPUs (AMD EPYC).", "B3LYP relaxation, 4 runs (spin-polarised): from 9.6 min (8 atoms, 96 k-points, 6 steps) to 76 min (16 atoms, 48 k-points, 6 steps) on 16 vCPUs (AMD EPYC), summing to 2.2 h.", "Together these used 60 vCPU-hours."]}}